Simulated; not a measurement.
{"formula": "Y3AgSnS7", "space_group": "P6_3", "property": "refractive index and optical absorption", "method": {"name": "r²SCAN by independent particles, moved to HSE06's gap, without excitons, local fields, phonons or spin–orbit coupling", "program": "dft", "known_error": "In our tests on 54 crystals with direct gaps over 1.2 eV, it missed the refractive index measured below the gap by 3% on average, while Abbe numbers were about a quarter too high, and absorption near the edge was often only half the measured."}, "notes": ["The onsets share the error of HSE06's gap. In our tests on 80 compounds of Cu or Ag, HSE06 missed the measured gap by 0.35 eV on average, and was usually too narrow.", "Coordinates of k are in the reciprocal axes of the conventional cell.", "The remaining notes are on the crystal's structure and ground state.", "r²SCAN puts Cu's and Ag's filled d levels too high, so such a compound's gap is typically 0.6 to 1.1 eV too narrow, and can close."], "values": {"refractive_index_at_long_wavelengths": 2.62, "electronic_permittivity": 6.87, "refractive_index_at_589_nm": 2.8, "refractive_index_at_589_nm_by_polarisation": {"across c": 2.78, "along c": 2.86}, "birefringence_at_long_wavelengths": 0.064, "birefringence_at_589_nm": 0.077, "abbe_number": null, "onset_of_direct_absorption_at_1_per_μm_eV": 2.77, "onset_above_band_gap_eV": 0.25, "onset_of_direct_absorption_at_10_per_μm_eV": 3.6, "direct_absorption_at_589_nm_per_μm": 0, "efficiency_of_an_ideal_solar_cell_0.5_μm_thick_by_direct_absorption_percent": 7.5}, "structure": {"cell": {"a": 9.785, "c": 6.264}, "sites": [["Ag", "2a", 0, 0, 0], ["Y", "6c", 0.1535, 0.3628, 0.2445], ["Sn", "2b", "1/3", "2/3", 0.806], ["S", "2b", "1/3", "2/3", 0.4247], ["S", "6c", 0.0847, 0.5626, -0.0108], ["S", "6c", 0.1223, 0.2717, 0.661]], "relaxed_in": "r²SCAN", "starting_structure": "a guess, made by putting other elements into another crystal's structure, and relaxing or resizing it with learned potentials"}, "ground_state": {"method": "r²SCAN", "program": "dft", "energy_above_hull_meV_per_atom": 41, "magnetic_order": "none"}, "notes_on_the_results": {"notes": ["Every transition is moved up by 0.60 eV, which makes the least direct gap 2.54 eV, as in HSE06. That is also its band gap, to within 0.02 eV.", "The transition across r²SCAN's least direct gap, at a point near k = (0, 0, 0.36), is forbidden or nearly so: its Kane energy 2|p|²/m is under 0.01 eV. The first transition at that point whose mean Kane energy is 1 eV or more lies 1.49 eV higher.", "Some polarisation reaches 1 per μm at 2.75 eV, and at 2.88 eV all of them do, a spread of 0.13 eV. By axis, it is first reached at 2.75 eV across c and 2.88 eV along c.", "Up to 10 eV, the mean ε₂, smoothed by 0.1 eV, has peaks of 11 at 5.3 eV and 10 at 6.1 eV.", "The mean index rises by 0.1807 from 656 to 486 nm, for an Abbe number of 10.0, which doesn't count, since the crystal absorbs at or near those wavelengths.", "Sunlight (AM1.5G) offers 5.9 mA/cm² above the band gap of 2.52 eV, of which a film 500 nm thick on a mirror, with no reflection at its front, absorbs 3.7. With only the radiative loss of a perfect absorber with that gap, a film's efficiency would be 7.5%."]}, "run_times": {"this_property": ["HSE06 single point with band energies (24 atoms, 36 k-points, bands at 4 k-points): 72 s on 16 vCPUs (AMD EPYC).", "r²SCAN single point with independent-particle optics (24 atoms, 45 k-points, 236 bands, k·p interpolation between the k-points): 1.9 min on 4 vCPUs (AMD EPYC).", "r²SCAN single point with independent-particle optics (24 atoms, 45 k-points, 1 k-point for the optics, 70 empty bands): 50 s on 4 vCPUs (AMD EPYC).", "Together these used 30 vCPU-minutes."]}}